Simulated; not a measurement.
{"formula": "C7H8BrNO2S", "space_group": "P2_1/c", "property": "refractive index and optical absorption", "method": {"name": "r²SCAN+rVV10 by independent particles, moved to HSE06's gap, without excitons, local fields, phonons or spin–orbit coupling", "program": "dft", "known_error": "In our tests on three crystals of molecules or rare-gas atoms the refractive index was 6 to 9% too high, partly because their relaxed cells are denser than the measured ones."}, "notes": ["Local fields, which are strong in a molecule or a molecular ion, would lower the index most along its bonds, and can halve the birefringence, though they hardly changed a carbonate's.", "The onsets rest on HSE06's gap, which is too narrow in such crystals, and leave out excitons, which lower a real edge and so take back much of that error, or reverse it. In our two tests, that gap lay 0.3 and 0.4 eV above the measured edge of absorption.", "Coordinates of k are in the reciprocal axes of the conventional cell.", "The remaining notes are on the crystal's structure and ground state.", "In a crystal of molecules, the gap in r²SCAN+rVV10 was typically 35 to 45% narrower than by G₀W₀ in our tests."], "structure": {"cell": {"a": 9.626, "b": 5.623, "c": 15.992, "beta": 96.8}, "sites": [["C", "4e", 0.0077, 0.2436, 0.3976], ["C", "4e", 0.3228, 0.2468, 0.8341], ["C", "4e", 0.3336, 0.0289, 0.2983], ["C", "4e", 0.4281, 0.1642, 0.8945], ["C", "4e", 0.4437, 0.0227, 0.6206], ["C", "4e", 0.4519, 0.6092, 0.8199], ["C", "4e", 0.4548, 0.6964, 0.0821], ["H", "4e", 0.049, 0.6638, 0.1584], ["H", "4e", 0.0634, 0.6995, 0.558], ["H", "4e", 0.0856, 0.12, 0.4277], ["H", "4e", 0.1536, 0.1646, 0.7496], ["H", "4e", 0.2504, 0.536, 0.7523], ["H", "4e", 0.3718, 0.7402, 0.5358], ["H", "4e", 0.4192, -0.0099, 0.922], ["H", "4e", 0.4618, 0.7809, 0.7906], ["O", "4e", 0.0032, 0.1394, 0.1884], ["O", "4e", 0.1713, 0.6074, 0.4383], ["N", "4e", 0.208, 0.0989, 0.8033], ["S", "4e", 0.0952, 0.0023, 0.8656], ["Br", "4e", 0.2805, 0.208, 0.5901]], "relaxed_in": "r²SCAN+rVV10", "starting_structure": "a measured one from the Crystallography Open Database"}, "values": {"refractive_index_at_long_wavelengths": 1.76, "electronic_permittivity": 3.09, "refractive_index_at_589_nm": 1.8, "refractive_index_at_589_nm_by_polarisation": {"at 23° from c": 1.64, "along b": 1.81, "at 30° from a": 1.92}, "birefringence_at_long_wavelengths": 0.25, "birefringence_at_589_nm": 0.279, "abbe_number": 27, "onset_of_direct_absorption_at_1_per_μm_eV": 4.82, "onset_above_band_gap_eV": 0.02, "onset_of_direct_absorption_at_10_per_μm_eV": 4.82, "direct_absorption_at_589_nm_per_μm": 0, "efficiency_of_an_ideal_solar_cell_0.5_μm_thick_by_direct_absorption_percent": 0.0}, "ground_state": {"method": "r²SCAN+rVV10", "program": "dft", "energy_above_hull_meV_per_atom": 279, "magnetic_order": "none"}, "notes_on_the_results": {"notes": ["Every transition is moved up by 0.80 eV, which makes the least direct gap 4.82 eV, as in HSE06. That is also its band gap, to within 0.02 eV.", "The transition across r²SCAN+rVV10's least direct gap, at a point near k = (0.44, 0.47, 0.08), is weak: its Kane energy 2|p|²/m is 0.69 eV, as a mean over polarisations. Several states lie at each end, and the Kane energy is summed over those at one end. The first transition at that point whose mean Kane energy is 1 eV or more lies 0.41 eV higher. But absorption is strong just above that gap, so the transition across the least direct gap doesn't describe the edge.", "Some polarisation reaches 1 per μm at 4.82 eV, and at 4.98 eV all of them do, a spread of 0.16 eV. The first polarisation lies at 44° from c and the last at 38° from a, 88° apart.", "Up to 12 eV, the mean ε₂, smoothed by 0.1 eV, has peaks of 5.4 at 5.3 eV, 3.2 at 6.0 eV, 3.0 at 9.6 eV and 3.2 at 10.8 eV.", "The remaining notes are on the crystal's structure and ground state.", "Its volume ends 6% smaller than in the measured structure from which it began. The calculation leaves out thermal and zero-point expansion."]}, "run_times": {"this_property": ["HSE06 single point with band energies (80 atoms, 8 k-points, bands at 6 k-points): 2.3 min on 32 vCPUs (Intel Xeon).", "r²SCAN+rVV10 single point with independent-particle optics (80 atoms, 24 k-points, 12-point k-mesh for the optics, 334 bands, k·p interpolation between the k-points): 2.0 min on 16 vCPUs (Intel Xeon).", "r²SCAN+rVV10 single point with independent-particle optics (80 atoms, 24 k-points, 1 k-point for the optics, 124 empty bands): 77 s on 16 vCPUs (Intel Xeon).", "Together these used 2.1 vCPU-hours."]}}